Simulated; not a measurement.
{"formula": "Sc2Si2O7", "space_group": "Fd-3m", "property": "effective masses", "method": {"name": "r²SCAN without spin–orbit coupling or phonons, as the bare bands' conductivity masses, averaged over each edge's carriers at 300 K", "program": "The DFT code and BoltzTraP2 26.3.1", "known_error": "We have no test on bands as narrow as its electrons', whose masses depend strongly on the functional, and whose real carriers often hop as small polarons, while in our tests the holes' masses of nine semiconductors were 13% off HSE06's."}, "notes": ["The distance to the next band is the least at one k-point, among the states within 0.1 eV of the edge.", "Coordinates of k are in the reciprocal axes of the conventional cell.", "The remaining notes are on the crystal's structure and ground state.", "The measured crystal that matches it was made under high pressure, and may be only metastable at normal pressure.", "A real form can lie above another if it is made at high pressure or temperature. DFT can also misrank two forms, as r²SCAN puts rutile above anatase, and hcp Co above bcc.", "The gap in r²SCAN is typically 20 to 30% too narrow, by our tests."], "caution": "The crystal's structure or ground state is in some doubt; see the notes after the results.", "structure": {"origin_choice": 2, "cell": {"a": 9.286}, "sites": [["Sc", "16c", 0, 0, 0], ["Si", "16d", 0.5, 0.5, 0.5], ["O", "8a", 0.125, 0.125, 0.125], ["O", "48f", 0.4261, 0.125, 0.125]], "relaxed_in": "r²SCAN", "starting_structure": "a measured one from the Crystallography Open Database"}, "values": {"electron_mass_mₑ": 4.5, "electron_density_of_states_mass_mₑ": 13, "effective_density_of_conduction_states_at_300_K_per_cm3": 1.1e+21, "conduction_bottom_at": "near k = (0.76, 0, 0)", "distance_to_the_next_conduction_band_eV": 0.0, "hole_mass_mₑ": 2.2, "hole_density_of_states_mass_mₑ": 10, "effective_density_of_valence_states_at_300_K_per_cm3": 8e+20, "valence_top_at": "near k = (0.67, 0.67, 0)", "distance_to_the_next_valence_band_eV": 0.0}, "ground_state": {"method": "r²SCAN", "program": "dft", "energy_above_hull_meV_per_atom": 68, "magnetic_order": "none"}, "notes_on_the_results": {"notes": ["The remaining notes are on the crystal's structure and ground state.", "The crystal lies 68 meV per atom above another structure of this formula, a measured one (COD 1528085) in space group C2/m."]}, "run_times": {"this_property": ["r²SCAN single point with band energies, 3 runs (22 atoms, 4×4×4 k-mesh): from 7 s (bands at 2 k-points) to 9 s (bands at 20 k-points) on 4 vCPUs, summing to 24 s.", "r²SCAN single point with band energies, 4 runs (22 atoms, 4×4×4 k-mesh): from 17 s (bands at 116 k-points) to 24 s (bands at 320 k-points) on 16 vCPUs (AMD EPYC), summing to 83 s.", "BoltzTraP2, band interpolation and Boltzmann transport (22 atoms, 7 bands, 367 irreducible k-points): 15 s on 4 vCPUs (AMD EPYC).", "Together these used 25 vCPU-minutes."]}}